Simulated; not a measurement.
{"formula": "AgPbAsS3", "space_group": "P2_1/c", "property": "point defect", "of": {"defect": "Pb on As's site"}, "method": {"name": "r²SCAN supercell at one k-point, searched from several starting structures in PBEsol, corrected for its size, and set against HSE06's band edges", "program": "VASP 6.6.1, with our DFT code for the band edges and the permittivity, and pydefect 0.10.1 for the correction"}, "notes": ["Charges from +3 to −1 were calculated, in a supercell of 48 atoms whose images lie 9.6 Å apart. There, at one mean-value k-point, away from Γ, VASP relaxed 14 defect structures with PBEsol, and then, with r²SCAN, the best at each charge that the defect held. A relaxation stops, often at its first step in the second functional, once it is predicted to gain under 4 meV more in the first or 8 meV in the second, and that gain is counted. One that runs out of steps may have up to 50 meV left. The size correction (after Kumagai and Oba) uses a static permittivity of 19 to 32 by axis.", "The band edges are HSE06's, by our DFT code, 2.1 eV apart. Aligned by the mean electrostatic potential, HSE06's valence-band top lies 0.37 eV below r²SCAN's, and its conduction-band bottom 0.14 eV above r²SCAN's, whose gap is 1.58 eV with the supercell's settings. These values leave out spin–orbit coupling, which narrows the ground state's gap by 0.20 eV. Unless it is said below, a deep level stays put while those edges move, so its depth changes by that edge's shift.", "Only the nearest neighbours are listed, so longer bonds may be left out.", "The remaining notes are on the crystal's structure and ground state.", "r²SCAN puts Cu's and Ag's filled d levels too high, so such a compound's gap is typically 0.6 to 1.1 eV too narrow, and can close.", "With spin–orbit coupling a gap in r²SCAN is usually too narrow, so it needn't be nearer the real one than the gap without."], "caution": "Some of these results are doubtful; see the notes after them.", "structure": {"cell": {"a": 6.045, "b": 12.667, "c": 7.417, "beta": 90.12}, "sites": [["Ag", "4e", 0.1931, 0.2367, 0.3909], ["Pb", "4e", 0.2581, 0.5877, 0.3393], ["As", "4e", 0.2729, 0.5937, 0.8488], ["S", "4e", 0.0958, 0.1277, 0.6556], ["S", "4e", 0.2794, 0.0497, 0.1636], ["S", "4e", 0.381, 0.7159, 0.6434]], "relaxed_in": "r²SCAN", "starting_structure": "a measured one from the Crystallography Open Database"}, "values": {"stable_charges": null, "transition_levels": null, "formation_energy_with_fermi_level_at_valence_band_top_eV": null, "formation_energy_with_fermi_level_in_mid_gap_eV": null}, "ground_state": {"method": "r²SCAN", "program": "our DFT code", "energy_above_hull_meV_per_atom": 0, "magnetic_order": "none"}, "notes_on_the_results": {"notes": ["The defect's levels aren't settled, since at a charge of +3 the whole cell rearranged. Started from the same rearrangement, the perfect supercell gains nothing that matters in PBEsol, so the rearrangement is the defect's own, and reaches too far for this cell.", "The study goes on without counting those runs of the defect, so none of the numbers below is settled. That leaves no calculated state at a charge of +3, though one there may be stable. It may lie far lower, so any formation energy below may be far too high, and any charge beyond those that were calculated is a guess. As the Fermi level rises through the gap, the defect's charge goes from +1 to −1. (+1/−1) isn't settled: at a charge of 0, the search for a trapped hole found only one that has at most a quarter of its orbital on any one atom, and whose depth this method can't give. Such a carrier can still be a small polaron that one atom shares with its neighbours. By r²SCAN or r²SCAN+rVV10, with the self-interaction taken out, most that we examined had over two thirds of their orbital on seven atoms. Whatever that state's energy, the charges +1 and −1 cross 0.32 eV above the valence-band top and 1.77 eV below the conduction-band bottom, so the acceptor level is at least that deep. The charge of +1 may not be stable at all, since the state at a charge of 0 may lie lower.", "At a charge of −1, it has 3 S at 2.65 to 2.71 Å, where As had 3 S at 2.27 Å, and lies 0.5 Å off the site. At a charge of +1, it has 4 S at 2.61 to 3.02 Å, where As had 3 S at 2.27 Å, and lies 1.0 Å off the site, and 2 S atoms have moved 0.6 to 0.8 Å off their sites, and two S have formed a bond of 2.12 Å.", "Formation energy, not settled: 0.54 eV with the Fermi level in mid-gap (0.95 eV at the valence-band top and −0.50 eV at the conduction-band bottom), under the conditions of growth that favour the defect most, with chemical potentials, counted from the elements at 0 K, of −1.31 eV for Pb and −0.49 eV for As, in equilibrium with solid PbS from the Materials Project and solid Ag₃AsS₄ from the Materials Project. Under the conditions that favour it least, it costs 0.21 eV more. Where the energy is below zero, the defect would form until it had moved the Fermi level.", "At a charge of +3 at least one starting structure didn't settle, or rearranged the whole cell, and is left out.", "These further numbers aren't settled. A state at a charge of 0 isn't counted, since a carrier might trap itself more deeply. A state at a charge of +3 isn't counted, since the whole cell rearranged. If they are counted, then by r²SCAN's own states, at +3, +2, +1, 0 and −1, the metastable (0/−1) lies 0.01 eV above the valence-band top, and the uncounted state at a charge of +3 misses being stable by 0.23 eV. A carrier in a wide orbital is counted from its band edge there, and moves with it from r²SCAN to HSE06. The energy of a hole in a wide orbital depends on the cell. At its one k-point, the perfect crystal's highest filled level lies 0.18 eV below the valence-band top. At a charge of 0 the search for a trapped hole found one that is bound by 0.37 eV, but only 19% of it lies on its leading atom. The distortion that traps the hole costs 0.27 eV, so that its light would peak at 1.44 eV.", "The remaining notes are on the crystal's structure and ground state.", "The ground state's band edges weren't searched for again with spin–orbit coupling, so its gap with that may be too wide."], "on_the_method": {"known_error": "This sort of defect wasn't checked systematically, but donors' levels deeper than 0.1 eV were 0.4 eV from measured ones on average, and anion vacancies' 0.6 eV; formation energies were 0.5 eV off for Schottky and Frenkel pairs, nearly all in halides, and a like calculation of neutral oxygen vacancies was 0.8 eV off."}}, "run_times": {"this_property": ["Our DFT code, r²SCAN single point (24 atoms, 18 k-points): 18 s on 4 vCPUs (Intel Xeon).", "Our DFT code, HSE06 single point with band energies (24 atoms, 18 k-points, bands at 3 k-points): 1.7 min on 32 vCPUs (Intel Xeon).", "Our DFT code, r²SCAN single point with band energies (24 atoms, 32 k-points, bands at 4 k-points): 9 s on 16 vCPUs (Intel Xeon).", "Our DFT code, r²SCAN DFPT Γ-point phonons, permittivity and Born charges with their ground state (24 atoms, 36 k-points, further k-points of its own for the field's response): 3.0 min on 16 vCPUs (Intel Xeon).", "pydefect, finite-size charge corrections, 21 runs: 2 to 4 s each on 4 vCPUs, summing to 61 s.", "Its runs, timed or not, include those on the perfect crystal, and any on an element, but not those behind its hull of competing phases."]}}